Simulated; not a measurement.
{"series": "Guests put into the same voids of amorphous TiSi, in which only the guest changes", "guest": "Ga", "host": "amorphous TiSi", "what": "One extra Ga atom, put in turn into each cell's roomiest void and the roomiest that lies 4.5 Å or more from that, and the lowest way that was found out of the place in which it comes to rest. That can be the site of a host atom, which it has pushed away. These are single hops, often uphill or with neighbours moving too, and not a path across the film.", "method": "Plane-wave PAW DFT in our DFT code, in neutral cells at the host's own lattice, with a Gaussian smearing of 0.1 eV and no vibrational terms. r²SCAN relaxed the atoms to about 0.025 eV/Å, and ran climbing-image elastic bands to 0.06, at the one k-point (¼, ¼, ¼) and without the program's default test that a top has only one unstable direction. Its energies are single points with a search for lower electronic states, on a shifted 2×2×2 mesh, with a smooth cutoff centred on 510 eV, and are extrapolated to no smearing. PBEsol and RPBE have the same structures, scaled to the host's volume in that functional, with no relaxation or search of their own, so a very low barrier can come out negative. They start from r²SCAN's state, or for a foreign guest from V to Ni afresh, with a moment on it.", "search": "The learned potential PET-MAD-S 1.6 let the guest fall, up to six times, to any lower state that it found within 2 Å or behind a barrier under 0.3 eV. It then pulled it in up to 16 directions until it rested in a well 2 Å or more away, and relaxed up to six of those paths. r²SCAN ran up to four of the lowest. From r²SCAN's start, another learned potential then made bands to up to 32 points around the guest, and r²SCAN ran up to three of the lowest. Where r²SCAN met a lower start, both searches proposed again from there, for up to six rounds in all. r²SCAN's lowest band from the last start that moves the guest 1.8 Å or more is given, with any that ends in a well preferred.", "definitions": "The solution energy is the cell's with the guest, less the host's and that of an atom of the guest's element. Where the host relaxed to a lower state once the guest was taken out, that state is the reference (host_settled_by_eV). The barrier is the path's top over its start, and the top over the element is the sum of those two. Any settling of the glass along the path counts in its top and end. An element's reference is its crystal, relaxed in each functional: orthorhombic (α) Ga. A rate is (kT/h) exp(−barrier/kT), with that prefactor assumed, for a guest that is already at the start. It ignores the hop back, and so is no rate of diffusion. Neighbours lie within 0.45 Å of the sum of the two covalent radii. Charges and volumes are Bader's, and are null where the program warned of unstable basins at or beside the guest, and for Be, whose charges proved erratic. Moments are Hirshfeld's, and in a host that is otherwise no magnet a small one on the cell alone may be an artefact. atoms_near lists those within 3.6 Å of the guest, by their x, y and z from it in Å. band is at the one k-point, and gives each image's distance of the guest from its start in Å, and its energy in eV. Of the other bands, an unfinished one was usually stopped as too high, so its top is no saddle, and one to no well ends under 0.05 eV below its top. band's_warnings are the program's own codes. estimated_change_at_a_relaxed_volume_eV comes from the pressures and the bulk modulus, and isn't included in any value.", "lab_check": "This missed its check. It rests on three loose measurements of Cu's activation energy, with a mark of 25% on average. The last probably includes the energy of solution, and our mean top over the element is 58% under it. We found no value that we could use for amorphous Ta–N, Ta–Si–N, Ti–Si–N, W–N or a carbide. In 32 scored cases in metallic glasses the same barrier was on average 53% off, and too low in all. So these single hops' barriers and rates shouldn't be taken for those of long-range diffusion. No solution energy was checked.", "known_errors": "Sites differ, so in nitrides and carbides a case's mean solution energy has a standard error of about 0.24 eV (34% of its typical size), and its mean barrier one of 0.23 eV (18%). In other hosts those are 0.16 eV (26%) and 0.18 eV (16%). A missed path leaves a barrier too high, and a missed site leaves a solution energy too high and usually its barrier too low. A settling of the glass that no run exposed counts as binding, and leaves a solution energy too low. The later rounds of the search lowered the first round's top by over 0.1 eV in 161 of 791 voids. In 5% of hops the motion across the top is chiefly the host's, so the barrier of the guest's own step may differ. In 15 cases, a search twice as hard from another seed moved 90 solution energies by a mean of 0.24 eV (31% of their mean size): 22 down and 14 up by over 0.1 eV, and at worst by 2.0. It moved 88 barriers by a mean of 0.29 eV (22% of their mean size): 22 down and 24 up by over 0.1 eV, and at worst by 2.5. It moved those 15 cases' mean barriers by a mean of 0.16 eV (12% of their mean size). Going from the one k-point to the mesh moved 1309 barriers of voids and vacancies by a mean of 0.05 eV (5% of their mean size), and a 3×3×3 mesh then moved 16 voids' barriers by a mean of 0.02 eV (1% of their mean size). VASP's r²SCAN, on the same structures, differed from 23 barriers by a mean of 0.005 eV (0.5% of their mean size). The test of a top's order left 13 voids' barriers unchanged, 12 of them in metallic glasses. Three more, in trial cells of nitrides, gave no comparison, as the repeat found a lower start. No larger cell was tried.", "the_host": {"cells": "3 periodic cells with no surface, chosen from four or five for a low energy and no strong Bragg peak, though so small a cell can be partly ordered or demixed. Learned potentials quenched them from the melt (NEP89, under 1 GPa, at about 2, 10 and 30 K/ps). The learned PET-MAD-S 1.6 annealed each briefly and kept whichever of 450 or more local disturbances, swaps of unlike atoms among them, lowered it, and r²SCAN relaxed it to about zero stress. Such a glass can still settle further, and a deposited film can be more porous, less pure or crystalline.", "atoms_in_a_cell": {"Si": 54, "Ti": 54}, "in_r²SCAN_without_spin": {"density_g_cm3": 4.21, "one_cell's_rough_bulk_modulus_GPa": 140, "states_at_the_Fermi_level_per_eV_and_atom": 0.58, "mean_Bader_charges_e": {"Si": -1.16, "Ti": 1.16}}}, "over_the_voids": {"solution_energy_eV": {"count": 6, "mean": {"r²SCAN": 0.6, "PBEsol": 0.53, "RPBE": 0.64}, "r²SCAN's_range": [0.43, 0.91], "r²SCAN's_standard_error": 0.09, "methods'_agreement_beyond_0.05_eV": {"on_each_member's_sign": {"agree": 6, "disagree": 0}, "on_each_pair's_order": {"agree": 9, "disagree": 0, "too_close_to_tell": 6}}}, "barrier_eV": {"count": 6, "mean": {"r²SCAN": 0.99, "PBEsol": 0.98, "RPBE": 0.9}, "r²SCAN's_range": [0.49, 2.0], "r²SCAN's_standard_error": 0.22, "methods'_agreement_beyond_0.05_eV": {"on_each_member's_sign": {"agree": 6, "disagree": 0}, "on_each_pair's_order": {"agree": 13, "disagree": 2}}}, "top_over_the_element_eV": {"count": 6, "mean": {"r²SCAN": 1.6, "PBEsol": 1.52, "RPBE": 1.53}, "r²SCAN's_range": [0.95, 2.5], "r²SCAN's_standard_error": 0.23, "methods'_agreement_beyond_0.05_eV": {"on_each_member's_sign": {"agree": 6, "disagree": 0}, "on_each_pair's_order": {"agree": 14, "disagree": 1}}}}, "voids": [{"cell": 1, "took_the_site_of_a_host_atom": "Si", "solution_energy_eV": {"r²SCAN": 0.45, "PBEsol": 0.43, "RPBE": 0.5}, "barrier_eV": {"r²SCAN": 0.68, "PBEsol": 0.62, "RPBE": 0.64}, "top_over_the_element_eV": {"r²SCAN": 1.14, "PBEsol": 1.04, "RPBE": 1.14}, "end_over_start_eV": {"r²SCAN": 0.24, "PBEsol": 0.2, "RPBE": 0.22}, "log10_of_the_hop's_rate_per_s": {"100 °C": {"r²SCAN": 3.6, "PBEsol": 4.6, "RPBE": 4.3, "spread": 1.0}, "400 °C": {"r²SCAN": 8.0, "PBEsol": 8.5, "RPBE": 8.4, "spread": 0.5}}, "host_settled_by_eV": {"r²SCAN": 0.14}, "in_r²SCAN": {"start's_distance_from_the_void_Å": 1.3, "at_the_start": {"neighbours": {"Si": {"count": 4, "shortest_Å": 2.36, "mean_Å": 2.5}, "Ti": {"count": 6, "shortest_Å": 2.58, "mean_Å": 2.87}}, "charge_e": -0.38, "volume_Å³": 15.5, "moment_μB": 0.0}, "host_atoms_displaced_over_1_Å_at_the_start": {"Si": 3}, "rise_in_the_cell's_pressure_on_insertion_GPa": 1.51, "estimated_change_at_a_relaxed_volume_eV": {"solution_energy": -0.11, "barrier": 0.0}, "at_the_top": {"neighbours": {"Si": {"count": 4, "shortest_Å": 2.36, "mean_Å": 2.41}, "Ti": {"count": 3, "shortest_Å": 2.55, "mean_Å": 2.63}}, "charge_e": -0.34, "volume_Å³": 15.0, "moment_μB": 0.0}, "moving_most_across_the_top": "the guest", "at_the_end": {"neighbours": {"Si": {"count": 4, "shortest_Å": 2.42, "mean_Å": 2.55}, "Ti": {"count": 5, "shortest_Å": 2.69, "mean_Å": 2.87}}, "charge_e": -0.26, "volume_Å³": 16.0, "moment_μB": 0.0}, "jump_Å": 3.41, "neighbours_left_behind": 8, "other_atoms_that_moved_over_1_Å": ["Si 1.8", "Si 1.8"], "band": [[0.0, 0.0], [0.3, 0.16], [0.8, 0.56], [1.3, 0.76], [1.6, 0.68], [1.9, 0.57], [2.0, 0.59], [2.3, 0.67], [2.6, 0.7], [3.0, 0.55], [3.4, 0.35]], "other_bands'_tops_eV": ["0.76", "0.76", "2.02"], "moved_with_spin": false, "rise_in_the_cell's_pressure_from_start_to_top_GPa": -0.01}}, {"cell": 1, "solution_energy_eV": {"r²SCAN": 0.91, "PBEsol": 0.85, "RPBE": 0.93}, "barrier_eV": {"r²SCAN": 0.84, "PBEsol": 0.94, "RPBE": 0.75}, "top_over_the_element_eV": {"r²SCAN": 1.75, "PBEsol": 1.79, "RPBE": 1.69}, "end_over_start_eV": {"r²SCAN": 0.39, "PBEsol": 0.58, "RPBE": 0.41}, "log10_of_the_hop's_rate_per_s": {"100 °C": {"r²SCAN": 1.6, "PBEsol": 0.1, "RPBE": 2.7, "spread": 2.6}, "400 °C": {"r²SCAN": 6.9, "PBEsol": 6.1, "RPBE": 7.5, "spread": 1.4}}, "in_r²SCAN": {"start's_distance_from_the_void_Å": 0.5, "at_the_start": {"neighbours": {"Si": {"count": 5, "shortest_Å": 2.38, "mean_Å": 2.58}, "Ti": {"count": 5, "shortest_Å": 2.55, "mean_Å": 2.84}}, "charge_e": -0.33, "volume_Å³": 15.4, "moment_μB": 0.0, "atoms_near": "Si -1.70 1.63 -0.37; Si 0.88 0.08 -2.38; Ti -0.26 -2.45 -0.63; Si 2.00 1.66 -0.45; Si -0.93 -0.98 2.28; Si -0.35 2.23 1.50; Ti 1.60 0.58 2.11; Si 1.31 -1.96 1.53; Ti 2.55 -0.99 -0.69; Ti -2.74 -1.30 0.37; Ti -1.67 0.19 -2.56; Ti 0.16 2.68 -1.91"}, "host_atoms_displaced_over_1_Å_at_the_start": {}, "rise_in_the_cell's_pressure_on_insertion_GPa": 1.41, "estimated_change_at_a_relaxed_volume_eV": {"solution_energy": -0.07, "barrier": -0.09}, "at_the_top": {"neighbours": {"Si": {"count": 4, "shortest_Å": 2.4, "mean_Å": 2.56}, "Ti": {"count": 4, "shortest_Å": 2.48, "mean_Å": 2.81}}, "charge_e": -0.28, "volume_Å³": 16.6, "moment_μB": 0.0, "atoms_near": "Si 0.41 1.59 -1.75; Si -2.18 0.95 0.56; Ti -0.75 -1.08 2.11; Si 2.30 -0.09 -1.30; Si 1.71 2.11 0.49; Ti 0.73 -2.27 -1.40; Ti 2.32 -1.13 1.13; Ti -1.92 1.26 -2.18; Si -1.06 -1.18 -2.80; Ti -0.56 2.24 2.37; Si -0.20 -3.15 1.02; Ti -0.64 3.25 -0.25"}, "moving_most_across_the_top": "the guest", "at_the_end": {"neighbours": {"Si": {"count": 4, "shortest_Å": 2.38, "mean_Å": 2.55}, "Ti": {"count": 5, "shortest_Å": 2.48, "mean_Å": 2.73}}, "charge_e": -0.62, "volume_Å³": 17.1, "moment_μB": 0.0}, "jump_Å": 3.33, "neighbours_left_behind": 7, "other_atoms_that_moved_over_1_Å": ["Si 1.2", "Si 1.1", "Si 1.0"], "band": [[0.0, 0.0], [0.2, 0.1], [0.5, 0.34], [0.7, 0.52], [0.9, 0.54], [1.0, 0.65], [1.1, 0.38], [1.7, 0.47], [2.3, 0.75], [2.9, 0.47], [3.3, 0.26]], "other_bands'_tops_eV": ["0.81", "0.87", "0.97", "1.08", "0.87 (unfinished)"], "moved_with_spin": false, "rise_in_the_cell's_pressure_from_start_to_top_GPa": 0.69}}, {"cell": 2, "solution_energy_eV": {"r²SCAN": 0.43, "PBEsol": 0.4, "RPBE": 0.54}, "barrier_eV": {"r²SCAN": 0.9, "PBEsol": 0.76, "RPBE": 0.81}, "top_over_the_element_eV": {"r²SCAN": 1.32, "PBEsol": 1.16, "RPBE": 1.34}, "end_over_start_eV": {"r²SCAN": 0.51, "PBEsol": 0.45, "RPBE": 0.49}, "log10_of_the_hop's_rate_per_s": {"100 °C": {"r²SCAN": 0.8, "PBEsol": 2.6, "RPBE": 2.0, "spread": 1.8}, "400 °C": {"r²SCAN": 6.4, "PBEsol": 7.4, "RPBE": 7.1, "spread": 1.0}}, "in_r²SCAN": {"start's_distance_from_the_void_Å": 0.5, "at_the_start": {"neighbours": {"Si": {"count": 4, "shortest_Å": 2.34, "mean_Å": 2.4}, "Ti": {"count": 6, "shortest_Å": 2.59, "mean_Å": 2.89}}, "charge_e": -0.34, "volume_Å³": 15.2, "moment_μB": 0.0, "atoms_near": "Si -1.71 -1.51 0.52; Si 1.88 -0.59 1.26; Si -1.34 1.91 -0.69; Si 0.97 -0.79 -2.13; Ti 0.42 2.00 1.60; Ti -1.65 -0.67 -1.89; Ti -2.45 0.71 1.39; Ti -0.14 -1.46 2.54; Ti 0.77 1.83 -2.43; Ti 0.31 -3.04 -0.90; Si 2.17 2.44 -0.47; Si 2.75 -1.77 -0.59"}, "host_atoms_displaced_over_1_Å_at_the_start": {}, "rise_in_the_cell's_pressure_on_insertion_GPa": 1.21, "estimated_change_at_a_relaxed_volume_eV": {"solution_energy": -0.05, "barrier": 0.0}, "at_the_top": {"neighbours": {"Si": {"count": 3, "shortest_Å": 2.36, "mean_Å": 2.5}, "Ti": {"count": 5, "shortest_Å": 2.49, "mean_Å": 2.61}}, "charge_e": -0.65, "volume_Å³": 16.2, "moment_μB": 0.0}, "moving_most_across_the_top": "the guest", "at_the_end": {"neighbours": {"Si": {"count": 2, "shortest_Å": 2.39, "mean_Å": 2.42}, "Ti": {"count": 6, "shortest_Å": 2.52, "mean_Å": 2.62}}, "charge_e": -0.85, "volume_Å³": 17.2, "moment_μB": 0.0}, "jump_Å": 3.28, "neighbours_left_behind": 8, "other_atoms_that_moved_over_1_Å": ["Si 2.9"], "band": [[0.0, 0.0], [0.5, 0.31], [1.1, 0.8], [1.4, 0.9], [2.1, 0.91], [2.5, 0.94], [3.0, 0.87], [3.2, 0.76], [3.3, 0.68]], "other_bands'_tops_eV": ["1.16 (unfinished)", "1.83 (unfinished)", "1.90 (unfinished)", "1.97 (unfinished)"], "moved_with_spin": false, "rise_in_the_cell's_pressure_from_start_to_top_GPa": -0.03}}, {"cell": 2, "took_the_site_of_a_host_atom": "Si", "solution_energy_eV": {"r²SCAN": 0.5, "PBEsol": 0.48, "RPBE": 0.59}, "barrier_eV": {"r²SCAN": 2.0, "PBEsol": 2.18, "RPBE": 1.77}, "top_over_the_element_eV": {"r²SCAN": 2.5, "PBEsol": 2.66, "RPBE": 2.36}, "end_over_start_eV": {"r²SCAN": 1.62, "PBEsol": 1.75, "RPBE": 1.51}, "log10_of_the_hop's_rate_per_s": {"100 °C": {"r²SCAN": -14.1, "PBEsol": -16.6, "RPBE": -11.1, "spread": 5.5}, "400 °C": {"r²SCAN": -1.8, "PBEsol": -3.2, "RPBE": -0.1, "spread": 3.1}}, "in_r²SCAN": {"start's_distance_from_the_void_Å": 1.9, "at_the_start": {"neighbours": {"Si": {"count": 4, "shortest_Å": 2.31, "mean_Å": 2.48}, "Ti": {"count": 7, "shortest_Å": 2.64, "mean_Å": 2.91}}, "charge_e": -0.57, "volume_Å³": 16.9, "moment_μB": 0.0, "atoms_near": "Si -1.35 -1.37 1.27; Si 1.51 0.76 -1.79; Si -1.10 -0.01 -2.25; Ti 1.61 2.06 0.34; Si 1.51 0.30 2.15; Ti 2.50 -1.09 0.15; Ti -0.84 2.43 -1.07; Ti -2.87 0.48 -0.18; Ti -0.97 1.25 2.57; Ti 1.00 -1.58 -2.48; Ti 0.06 -3.12 -0.40"}, "host_atoms_displaced_over_1_Å_at_the_start": {"Si": 2}, "rise_in_the_cell's_pressure_on_insertion_GPa": 1.28, "estimated_change_at_a_relaxed_volume_eV": {"solution_energy": -0.06, "barrier": -0.15}, "at_the_top": {"neighbours": {"Si": {"count": 5, "shortest_Å": 2.48, "mean_Å": 2.59}, "Ti": {"count": 5, "shortest_Å": 2.72, "mean_Å": 2.95}}, "charge_e": -0.09, "volume_Å³": 15.6, "moment_μB": 0.0, "atoms_near": "Si 0.38 1.38 2.03; Si -0.93 1.75 -1.61; Si -2.45 -0.39 0.66; Si 2.19 -0.05 -1.43; Si 0.22 -2.10 1.69; Ti -0.02 -0.42 -2.68; Ti -1.14 -2.37 -0.79; Ti 2.29 -1.84 0.24; Ti 0.35 3.05 0.09; Ti -2.09 2.01 1.50; Ti -1.13 -0.29 3.07; Ti 1.95 -0.42 2.65"}, "moving_most_across_the_top": "Si, 2.6 Å from the guest", "at_the_end": {"neighbours": {"Si": {"count": 5, "shortest_Å": 2.48, "mean_Å": 2.65}, "Ti": {"count": 4, "shortest_Å": 2.56, "mean_Å": 2.72}}, "charge_e": -0.19, "volume_Å³": 15.9, "moment_μB": 0.0, "cell's_moment_μB": 0.8}, "jump_Å": 2.39, "neighbours_left_behind": 6, "other_atoms_that_moved_over_1_Å": ["Si 2.4", "Si 2.0", "Ti 2.0", "Ti 1.3", "Ti 1.2", "Si 1.1", "Si 1.1", "Si 1.0"], "band": [[0.0, 0.0], [0.2, 0.64], [0.3, 1.98], [0.4, 1.29], [1.6, 2.07], [2.0, 1.75], [2.4, 1.72]], "other_bands'_tops_eV": ["2.15", "2.15", "2.43 (unfinished)", "2.49 (unfinished)", "2.53 (unfinished)"], "moved_with_spin": false, "rise_in_the_cell's_pressure_from_start_to_top_GPa": 1.13}}, {"cell": 3, "took_the_site_of_a_host_atom": "Si", "solution_energy_eV": {"r²SCAN": 0.46, "PBEsol": 0.42, "RPBE": 0.5}, "barrier_eV": {"r²SCAN": 0.49, "PBEsol": 0.53, "RPBE": 0.47}, "top_over_the_element_eV": {"r²SCAN": 0.95, "PBEsol": 0.94, "RPBE": 0.98}, "end_over_start_eV": {"r²SCAN": -0.38, "PBEsol": -0.39, "RPBE": -0.34}, "log10_of_the_hop's_rate_per_s": {"100 °C": {"r²SCAN": 6.2, "PBEsol": 5.8, "RPBE": 6.5, "spread": 0.7}, "400 °C": {"r²SCAN": 9.5, "PBEsol": 9.2, "RPBE": 9.6, "spread": 0.4}}, "in_r²SCAN": {"start's_distance_from_the_void_Å": 1.9, "at_the_start": {"neighbours": {"Si": {"count": 2, "shortest_Å": 2.4, "mean_Å": 2.46}, "Ti": {"count": 6, "shortest_Å": 2.65, "mean_Å": 2.78}}, "charge_e": -0.78, "volume_Å³": 18.9, "moment_μB": 0.0, "atoms_near": "Si -0.07 -2.40 0.14; Si 0.37 2.48 -0.22; Ti 2.28 1.03 0.86; Ti -2.50 -0.55 0.97; Ti 0.93 -1.20 2.32; Ti -1.99 1.32 -1.42; Ti 1.10 0.67 -2.55; Si -1.78 1.89 1.20; Ti -1.39 -1.65 -1.90; Si 1.09 -2.22 -2.09; Ti 2.75 -1.79 -0.05; Si -1.34 -2.58 2.03"}, "host_atoms_displaced_over_1_Å_at_the_start": {"Si": 2}, "rise_in_the_cell's_pressure_on_insertion_GPa": 1.35, "estimated_change_at_a_relaxed_volume_eV": {"solution_energy": -0.07, "barrier": -0.03}, "at_the_top": {"neighbours": {"Si": {"count": 3, "shortest_Å": 2.36, "mean_Å": 2.43}, "Ti": {"count": 6, "shortest_Å": 2.53, "mean_Å": 2.79}}, "charge_e": -0.64, "volume_Å³": 17.1, "moment_μB": 0.0, "atoms_near": "Si 1.29 -1.84 -0.73; Si -1.72 1.69 0.54; Si 0.80 2.17 -0.87; Ti -2.34 -0.88 0.41; Ti 2.58 0.55 0.12; Ti 1.38 -1.47 1.81; Ti -1.55 0.99 -2.05; Si -0.52 -2.82 0.37; Ti -0.62 0.50 2.82; Ti -0.84 -2.01 -2.26; Si 1.92 0.92 2.59; Ti 0.86 3.00 1.66"}, "moving_most_across_the_top": "Si, 2.4 Å from the guest", "at_the_end": {"neighbours": {"Si": {"count": 4, "shortest_Å": 2.41, "mean_Å": 2.52}, "Ti": {"count": 7, "shortest_Å": 2.57, "mean_Å": 2.82}}, "charge_e": -0.53, "volume_Å³": 15.9, "moment_μB": 0.0}, "jump_Å": 2.17, "neighbours_left_behind": 2, "other_atoms_that_moved_over_1_Å": ["Si 2.1", "Si 1.4", "Si 1.3"], "band": [[0.0, 0.0], [0.3, 0.09], [0.5, 0.2], [0.7, 0.36], [0.9, 0.49], [1.2, 0.36], [1.5, 0.18], [1.8, -0.01], [2.0, -0.09], [2.1, -0.21], [2.2, -0.38]], "other_bands'_tops_eV": ["0.49", "1.40 (unfinished)", "1.44 (unfinished)"], "moved_with_spin": false, "rise_in_the_cell's_pressure_from_start_to_top_GPa": 0.32}}, {"cell": 3, "took_the_site_of_a_host_atom": "Si", "end_over_start_eV": {"PBEsol": 0.5, "RPBE": 0.46}, "log10_of_the_hop's_rate_per_s": {"100 °C": {"r²SCAN": -1.2, "PBEsol": 1.0, "RPBE": 0.4, "spread": 2.2}, "400 °C": {"r²SCAN": 5.4, "PBEsol": 6.6, "RPBE": 6.2, "spread": 1.2}}, "in_r²SCAN": {"start's_distance_from_the_void_Å": 1.9, "at_the_start": {"neighbours": {"Si": {"count": 2, "shortest_Å": 2.46, "mean_Å": 2.49}, "Ti": {"count": 8, "shortest_Å": 2.5, "mean_Å": 2.84}}, "charge_e": -0.79, "volume_Å³": 18.2, "moment_μB": 0.0}, "host_atoms_displaced_over_1_Å_at_the_start": {"Si": 1}, "rise_in_the_cell's_pressure_on_insertion_GPa": 1.49, "estimated_change_at_a_relaxed_volume_eV": {"solution_energy": -0.08, "barrier": 0.02}, "at_the_top": {"neighbours": {"Si": {"count": 2, "shortest_Å": 2.48, "mean_Å": 2.5}, "Ti": {"count": 6, "shortest_Å": 2.6, "mean_Å": 2.71}}, "charge_e": -0.61, "volume_Å³": 17.3, "moment_μB": 0.0, "cell's_moment_μB": 0.9, "atoms_near": "Si 1.61 -1.77 -0.64; Si -0.40 -1.25 -2.16; Ti -0.31 -0.33 2.56; Ti 0.78 2.50 -0.31; Ti 1.63 0.38 -2.13; Ti -0.92 -2.59 0.08; Ti 2.63 0.09 0.87; Ti -2.57 -0.37 -0.98; Si -0.89 1.37 -2.38; Si 1.09 1.77 2.16; Si -2.74 1.49 0.70; Si -2.70 -1.19 1.47"}, "moving_most_across_the_top": "Si, 3.2 Å from the guest", "at_the_end": {"neighbours": {"Si": {"count": 3, "shortest_Å": 2.53, "mean_Å": 2.62}, "Ti": {"count": 5, "shortest_Å": 2.61, "mean_Å": 2.76}}, "charge_e": -0.54, "volume_Å³": 18.2, "moment_μB": 0.0}, "jump_Å": 3.06, "neighbours_left_behind": 7, "other_atoms_that_moved_over_1_Å": ["Si 3.3", "Ti 2.0", "Si 1.7", "Si 1.4", "Ti 1.2", "Ti 1.1", "Si 1.0", "Si 1.0"], "band": [[0.0, 0.0], [0.4, 0.52], [0.6, 0.5], [1.0, 0.91], [1.4, 0.69], [1.8, 0.48], [1.8, 0.71], [1.7, 1.04], [2.4, 1.0], [2.8, 0.77], [3.1, 0.51]], "other_bands'_tops_eV": ["1.65 (unfinished)", "1.88 (unfinished)", "2.70 (unfinished)", "2.34 (unfinished)"], "moved_with_spin": false, "rise_in_the_cell's_pressure_from_start_to_top_GPa": -0.18}}], "run_times": ["a search for paths on the learned potential PET-MAD-S 1.6 (109 atoms): 2,470 s on 16 vCPUs (Intel Xeon).", "r²SCAN relaxations and elastic bands in our DFT code, for a guest in a void, 15 runs (109 atoms): 26 to 88 s each on one H100.", "searches for saddles and their ends with a learned potential, and not DFT, 7 runs (109 atoms): 55 to 130 s each on one shared H100.", "a search for paths on the learned potential PET-MAD-S 1.6, 2 runs (109 atoms): 1,378 to 2,124 s each on 4 vCPUs (AMD EPYC).", "searches for lower electronic states, and single points in r²SCAN, PBEsol and RPBE, in our DFT code, 8 runs (108 to 109 atoms): 35 to 129 s each on one H100.", "r²SCAN relaxation of an element's crystal in our DFT code (4 atoms): 23 s on 8 vCPUs (AMD EPYC).", "PBEsol relaxation of an element's crystal in our DFT code (4 atoms): 18 s on 8 vCPUs (AMD EPYC).", "RPBE relaxation of an element's crystal in our DFT code (4 atoms): 18 s on 8 vCPUs (AMD EPYC).", "searches for lower electronic states, and single points in r²SCAN, PBEsol and RPBE, in our DFT code, 2 runs (108 atoms): 31 to 33 s each on one H200."]}